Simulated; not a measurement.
{"formula": "Ba2CuAl7", "space_group": "P-4m2", "property": "relaxed structure and formation energy", "method": {"name": "r²SCAN", "program": "dft", "known_error": "On alloys and other crystals with few anions or none in our tests, it missed measured formation enthalpies by 0.05 eV per atom and volumes by 1.5% on average. Its competing phases and elements may have used any of our builds. Put on one zero, their energies agreed within 0.13 meV per atom in nine of ten, but about one magnetic run in fifty ended in another state."}, "notes": ["A learned potential took the relaxation's first steps, and DFT finished it. No distortion of lower symmetry was looked for, except any that an order of spins or orbitals brings, so the crystal may be unstable against one.", "The hull is built from a list of measured and predicted phases of these elements, in the same method. Most of those were relaxed by a learned potential and then loosely by DFT, which in a few left the potential's cell as it was.", "In our tests the cohesive energies of 22 transition metals missed by 0.4 eV per atom on average, and a compound carries its elements' errors in proportion.", "The states at the Fermi level are averaged over about 0.1 eV.", "A label such as Al1 counts that element's sites, in the structure's order.", "The formation energy is relative to bcc Ba, fcc Cu and fcc Al.", "Our list of phases has no other structure of this formula, so none was compared."], "structure": {"cell": {"a": 4.51, "c": 11.29}, "sites": [["Ba", "2g", 0, 0.5, 0.2468], ["Cu", "1a", 0, 0, 0], ["Al", "1b", 0.5, 0.5, 0], ["Al", "1c", 0.5, 0.5, 0.5], ["Al", "1d", 0, 0, 0.5], ["Al", "2g", 0, 0.5, 0.6349], ["Al", "2g", 0, 0.5, 0.8797]], "relaxed_in": "r²SCAN", "before_relaxation": {"source": "a calculated one from the Alexandria database", "space_group": "P-4m2", "cell": {"a": 4.511, "c": 11.346}, "sites": [["Ba", "2g", 0, 0.5, 0.2476], ["Cu", "1a", 0, 0, 0], ["Al", "1b", 0.5, 0.5, 0], ["Al", "1c", 0.5, 0.5, 0.5], ["Al", "1d", 0, 0, 0.5], ["Al", "2g", 0, 0.5, 0.6357], ["Al", "2g", 0, 0.5, 0.8779]]}}, "values": {"formation_energy_eV_per_atom": -0.237, "energy_above_hull_meV_per_atom": 61, "cohesive_energy_eV_per_atom": 3.55, "band_gap_eV": 0.0, "states_at_fermi_level_per_eV_per_atom": 0.34, "unenhanced_sommerfeld_coefficient_mJ_per_K2_per_mol_of_atoms": 0.79, "density_g_per_cm3": 3.81, "volume_Å3_per_atom": 22.96, "magnetic_order": "none", "dimensions_of_bonding": 3, "is_polar": false, "nearest_neighbours_Å": {"Al–Al": 2.63, "Cu–Al": 2.63, "Ba–Al": 3.46}, "neighbours": {"Ba": "14 Al at 3.46 to 3.64 Å and 2 Cu at 3.58 Å", "Cu": "8 Al (4 at 2.63 and 4 at 3.19 Å) and 4 Ba at 3.58 Å", "Al1": "4 Al at 2.63 Å, 4 Cu at 3.19 Å and 4 Ba at 3.58 Å [distorted cuboctahedron]", "Al2 and Al3": "8 Al (4 at 2.72 and 4 at 3.19 Å) and 4 Ba at 3.64 Å [distorted cuboctahedron]", "Al4": "5 Al (4 at 2.72 and 1 at 2.76 Å) and 4 Ba at 3.46 Å", "Al5": "2 Cu at 2.63 Å, 3 Al (2 at 2.63 and 1 at 2.76 Å) and 4 Ba at 3.49 Å"}, "lowest_mixture_of_other_formulas": [{"formula": "BaAl4", "space_group": "I4/mmm", "share_of_atoms": 0.631, "formation_energy_eV_per_atom": -0.28, "structure_is_from": "the Materials Project"}, {"formula": "BaCu2Al3", "space_group": "Cmcm", "share_of_atoms": 0.3, "formation_energy_eV_per_atom": -0.336, "structure_is_from": "OQMD"}, {"formula": "Ba21Al40", "space_group": "P31m", "share_of_atoms": 0.069, "formation_energy_eV_per_atom": -0.298, "structure_is_from": "the Materials Project"}], "energy_above_that_mixture_meV_per_atom": 61}, "notes_on_the_results": {"notes": ["No moments survive from a start with parallel spins."]}, "run_times": {"relaxation_and_ground_state": ["The learned potential PET-MAD, first guess at the structure, which DFT may not use (10 atoms): 16 s on 4 vCPUs (AMD EPYC).", "r²SCAN single point, 4 runs (10 atoms): from 10 s (128 k-points, light settings) to 17 s (128 k-points, spin-polarised, light settings) on 4 vCPUs, summing to 53 s.", "r²SCAN relaxation (10 atoms, 192 k-points, 6 steps): 9 s on 16 vCPUs (AMD EPYC).", "r²SCAN single point with band energies (10 atoms, 196 k-points, bands at 121 k-points): 11 s on 16 vCPUs (AMD EPYC).", "Together these used 9.9 vCPU-minutes."]}}